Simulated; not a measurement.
{"formula": "Ti2SnC", "space_group": "P6_3/mmc", "property": "electron–phonon coupling and superconductivity", "method": {"name": "Harmonic phonons and their coupling to the electrons by linear response in r²SCAN, without spin–orbit coupling, and then the isotropic Eliashberg equations, with an assumed μ* of 0.13, the conventional value (arXiv:cond-mat/9604124), which we take at the phonons' root mean square energy", "program": "dft", "known_error": "In our tests on 39 superconductors it gave 0.3 to 5.5 times the measured transition temperature, and typically 1.3 times, on 20 its λ was typically 1.5 times the value inferred from experiment, and a few metals that hardly superconduct, or don't, got transitions of up to 12 K."}, "notes": ["The mesh of phonons stands for a supercell 13 Å wide. The electrons' smearing of 0.4 eV, with which the phonons were calculated, can hide a weak charge-density wave. For the sums over the Fermi surface, the phonons and their coupling were interpolated onto a much denser mesh.", "A transition temperature of zero means that none was found down to 0.1 K."], "caution": "Some of these results are doubtful; see the notes after them.", "values": {"electron_phonon_coupling_lambda": 0.27, "lambda_by_the_element_that_moves": {"Ti": 0.15, "Sn": 0.07, "C": 0.04}, "three_lowest_branches_share_of_lambda_percent": 14, "most_strongly_coupled_share_of_the_zone_that_gives_half_of_lambda_percent": 44, "superconducting_temperature_K": 0.0, "superconducting_temperature_at_other_mu_star_K": {"0.10": 0, "0.16": 0}, "superconducting_temperature_anisotropic_K": 0.0, "sommerfeld_coefficient_with_phonon_enhancement_mJ_per_K2_per_mol_of_formula_units": 5.0, "states_of_both_spins_at_fermi_level_per_eV_per_atom": 0.41, "plasma_energy_eV": 4.6, "root_mean_square_fermi_speed_1e6_m_per_s": 0.54, "coupling_weighted_logarithmic_mean_phonon_energy_meV": 29, "coupling_weighted_root_mean_square_phonon_energy_meV": 38, "lambda_times_mean_square_phonon_energy_meV2": 390, "phonon_energy_below_which_half_of_lambda_lies_meV": 30, "highest_phonon_energy_meV": 77}, "structure": {"cell": {"a": 3.163, "c": 13.737}, "sites": [["Ti", "4f", "1/3", "2/3", 0.5809], ["Sn", "2c", "1/3", "2/3", 0.25], ["C", "2a", 0, 0, 0]], "relaxed_in": "r²SCAN", "starting_structure": "a calculated one from the Materials Project"}, "ground_state": {"method": "r²SCAN", "program": "dft", "energy_above_hull_meV_per_atom": 0, "magnetic_order": "none"}, "notes_on_the_results": {"notes": ["With an eighth of the points on the mesh for the Fermi surface, λ comes out 1% lower. The full mesh's density of states is within 3% of the converged one. The phonons' own mesh wasn't refined. At q = (0, 0, 0.5) and q = (0.5, 0, 0.5) in the reciprocal axes of the cell that is given, where a distortion would double the primitive cell, the phonons are merely interpolated, so an instability there could be missed."]}, "run_times": {"this_property": ["r²SCAN single point, 2 runs (8 atoms): 3 s (98 k-points) and 11 s (1,024 k-points) on 4 vCPUs (Intel Xeon 6975P-C).", "r²SCAN relaxation, 2 runs (8 atoms): 9 s (432 k-points, 4 steps) and 14 s (1,024 k-points, 5 steps) on 4 vCPUs.", "r²SCAN DFPT electron–phonon coupling with its ground state, Boltzmann resistivity and Eliashberg equations (8 atoms, 432 k-points, 16-point q-mesh, 8,192-point fine k- and q-mesh): 13 min on 60 vCPUs (Intel Xeon).", "Together these used 13 vCPU-hours."]}}